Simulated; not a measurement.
{"material": "Ni₂In on AlGaSb₂(001)", "family": "metallic compounds on III–V and II–VI semiconductors", "design": {"semiconductor": "AlGaSb2", "face": "(001)", "contact": "Ni2In"}, "name": "Ni₂In on AlGaSb₂(001)", "semiconductor": "AlGaSb2", "semiconductor_face": "(001)", "contact": "Ni2In", "contact_structure": "relaxed from COD 7063465", "contact_space_group": "P6_3/mmc", "spin": "none, so any magnetic order is left out", "terminating_element": null, "segregated_element": null, "method": "Periodic cells of alternating semiconductor and contact, each with two interfaces and its own orientation of the contact, which takes the strain. The learned potential PET-MAD chose each cell's endings and arrangement. Our DFT code then relaxed all but the semiconductor's middle in r²SCAN (PAW, 480 eV). A barrier joins r²SCAN's Fermi level to the bulk's HSE06 band edges through the electrostatic potential in that middle, with spin–orbit coupling in the valence edge. It and the interface energy are means of the cell's two interfaces. The interface energy is against the bulk semiconductor and the strained contact, whose strain energy is the learned potential's, at the chemical potentials given, which are in the middle of any range that is left free, and against the pure element for any added atoms. That with no reservoir has each cell at the potentials that favour it least, of those that the two crystals allow with the difference between the two mixed elements held as given. A relaxation has settled once its forces are under 0.12 eV/Å and the next step promises under 0.03 eV, or once they are under 0.35 eV/Å and two steps have gained under 0.03 eV.", "check_against_measurements": {"summary": "This method failed its comparison with measurements on such contacts. Against 47 published barriers of cleanly laid contacts on III–V crystals, nearly all pure metals and two on an antimony-covered face, it was 0.30 eV off (root mean square), and 0.19 eV too low on average. The difference between two contacts on one crystal was 0.22 eV off, which is worse than the 0.17 eV of predicting none, though the difference between two semiconductors under one metal did beat that. These compounds, the ordered alloys and interface energies are unchecked. So these values are this method's, and aren't known to be a real contact's.", "properties": {}}, "notes": ["every interface is clean and at 0 K; the search lets the outer 3 to 4 Å of each crystal mix, which for a reactive metal can take up most or all of the contact, as that may be only 11 Å thick", "the search is short and can miss the lowest arrangement, and the barriers have no image lowering or band bending", "the k-mesh is shifted to leave out the zone's centre, so states at a band's very edge aren't sampled; a negative barrier means that the Fermi level lies in the band, and its size is rough", "VASP supplied the band edges' small steps from the k-mesh to the true extrema, and the spin–orbit shift", "the two mixed elements' chemical potentials differ as the energies of formation of AlSb and GaSb do, or as nearly as the contact allows", "AlGaSb₂ is an ordered crystal, which stands for the alloy with equal parts", "a parent compound's calculated gap is 0.2 to 0.4 eV too narrow, so this crystal's is probably narrower than the real alloy's"], "caution": "Some of these results are doubtful; see the notes after them.", "electron_barrier_eV": 0.43, "hole_barrier_eV": 0.42, "hse06_band_gap_eV": 0.85, "interface_energy_J_per_m2": 0.26, "interface_energy_with_no_reservoir_J_per_m2": 0.37, "values_are": "means over the cells", "cells_without_a_result": 0, "barrier_standard_error_eV": 0.1, "barrier_standard_error_is": "from the 0.14 eV by which such a contact's cells usually scatter", "chemical_potentials_against_the_elements_eV": {"Al": -0.3, "Ga": -0.23, "Sb": -0.23, "Ni": -0.01, "In": -0.02}, "cells": [{"contact_face": "(10-11)", "contact_strains_percent": [-3.2, -3.6], "area_angstrom2": 76.0, "formula": "Al20Ga17In26Ni49Sb32", "electron_barrier_eV": 0.49, "hole_barrier_eV": 0.35, "interface_energy_J_per_m2": 0.18, "rough_electron_barriers_at_the_semiconductors_upper_and_lower_faces_from_the_field_in_its_middle_eV": [0.38, 0.61], "k_mesh": [4, 4, 1], "largest_force_eV_per_angstrom": 0.041, "relaxation_settled": true, "thickest_mixed_layer_angstrom": 1.7, "contact_atoms": 75, "contact_atoms_over_3.6_angstrom_from_the_semiconductors": 37, "structure_from_the_learned_potential": {"lattice_angstrom": [[8.716, 0.0, 0.0], [0.0, 8.716, 0.0], [-0.324, 1.712, 39.491]], "species": ["Ni", "Ni", "In", "Ni", "In", "In", "In", "In", "In", "Ni", "Ni", "Ni", "Ni", "Ni", "Ni", "Ni", "In", "Ni", "Al", "Al", "Ga", "In", "Ni", "In", "Al", "In", "Ni", "Ni", "Al", "Sb", "Sb", "Sb", "Sb", "Ga", "Ga", "Ga", "Ga", "Sb", "Sb", "Sb", "Sb", "Al", "Al", "Al", "Al", "Sb", "Sb", "Sb", "Sb", "Ga", "Ga", "Ga", "Ga", "Sb", "Sb", "Sb", "Sb", "Al", "Al", "Al", "Al", "Sb", "Sb", "Sb", "Sb", "Ga", "Ga", "Ga", "Ga", "Sb", "Sb", "Sb", "Sb", "Al", "Al", "Al", "Al", "Sb", "Sb", "Sb", "Sb", "Ga", "Ga", "Ga", "Ga", "Sb", "Sb", "Sb", "Sb", "Ni", "In", "In", "Al", "Al", "Ni", "Al", "In", "Al", "In", "Ni", "Ni", "Ni", "Ni", "Ni", "Ni", "Ni", "Ni", "Ni", "In", "In", "In", "In", "In", "In", "Ni", "Ni", "Ni", "Ni", "Ni", "Ni", "Ni", "Ni", "Ni", "Ni", "Ni", "Ni", "In", "In", "In", "Ni", "Ni", "Ni", "In", "In", "In", "Ni", "Ni", "Ni", "Ni", "Ni", "Ni", "Ni", "Ni", "Ni"], "cartesian_positions_angstrom": [[0.388, 4.214, -15.455], [6.218, 7.151, -15.447], [6.067, 1.288, -15.186], [3.242, 1.31, -15.131], [0.468, 1.444, -15.182], [2.956, 4.267, -15.104], [3.351, 7.294, -15.018], [6.294, 4.456, -15.22], [0.339, 6.837, -14.907], [7.611, 8.508, -13.771], [4.607, 2.923, -13.787], [5.16, 8.227, -13.525], [1.886, 2.583, -13.39], [1.721, 8.594, -13.338], [6.781, 6.186, -13.27], [2.239, 6.123, -12.955], [0.134, 4.516, -12.817], [6.167, 1.573, -12.498], [3.707, 1.114, -12.547], [4.56, 6.284, -12.307], [6.076, 4.032, -12.235], [0.013, 1.368, -12.072], [0.022, 7.054, -11.953], [3.062, 4.007, -11.664], [6.548, 8.147, -11.637], [2.273, 7.744, -10.808], [2.215, 1.73, -10.795], [6.539, 6.01, -10.795], [6.517, 2.27, -10.323], [8.54, 6.598, -9.388], [4.563, 6.505, -9.287], [4.123, 2.098, -9.194], [0.232, 2.18, -9.149], [-0.026, -0.026, -7.694], [0.028, 4.434, -7.732], [4.382, -0.073, -7.664], [4.325, 4.322, -7.701], [6.537, 8.716, -6.152], [6.537, 4.358, -6.152], [2.179, 0.0, -6.152], [2.179, 4.358, -6.152], [6.537, 6.537, -4.608], [6.537, 2.179, -4.608], [2.179, 6.537, -4.608], [2.179, 2.179, -4.608], [8.716, 6.537, -3.064], [0.0, 2.179, -3.064], [4.358, 6.537, -3.064], [4.358, 2.179, -3.064], [0.0, 0.0, -1.532], [0.0, 4.358, -1.532], [4.358, 0.0, -1.532], [4.358, 4.358, -1.532], [6.537, 8.716, 0.0], [6.537, 4.358, 0.0], [2.179, 0.0, 0.0], [2.179, 4.358, 0.0], [6.537, 6.537, 1.544], [6.537, 2.179, 1.544], [2.179, 6.537, 1.544], [2.179, 2.179, 1.544], [8.716, 6.537, 3.088], [0.0, 2.179, 3.088], [4.358, 6.537, 3.088], [4.358, 2.179, 3.088], [0.0, 0.0, 4.62], [0.0, 4.358, 4.62], [4.358, 0.0, 4.62], [4.358, 4.358, 4.62], [6.537, 8.716, 6.152], [6.537, 4.358, 6.152], [2.179, 0.0, 6.152], [2.179, 4.358, 6.152], [6.543, 6.526, 7.711], [6.509, 2.183, 7.654], [2.189, 6.536, 7.65], [2.187, 2.185, 7.74], [4.325, 6.489, 9.21], [0.052, 6.557, 9.231], [8.636, 2.135, 9.235], [4.412, 2.23, 9.271], [4.354, 8.686, 10.673], [0.02, 4.346, 10.729], [8.638, 8.699, 10.84], [4.354, 4.395, 10.911], [2.213, 0.265, 12.201], [2.03, 3.418, 12.374], [6.426, 8.313, 12.349], [6.736, 5.183, 12.422], [4.356, 4.553, 13.308], [2.276, 6.256, 13.43], [5.726, 2.393, 13.732], [8.591, 5.866, 14.762], [5.7, 6.303, 14.812], [6.089, 0.054, 14.787], [0.256, 3.137, 14.942], [3.455, 8.581, 14.88], [3.029, 3.406, 15.019], [8.689, 0.336, 15.273], [3.535, 5.75, 15.67], [5.23, 4.039, 15.761], [6.994, 2.213, 15.929], [1.516, 7.129, 16.05], [4.498, 1.766, 16.178], [1.807, 1.816, 16.351], [1.414, 4.617, 16.379], [7.48, 4.555, 16.367], [7.379, 7.152, 16.289], [6.104, 0.293, 17.59], [5.568, 5.865, 17.703], [2.961, -0.045, 17.776], [3.265, 3.366, 17.868], [8.676, 2.886, 17.986], [0.159, 6.126, 18.045], [5.913, 3.091, 17.954], [2.892, 6.008, 18.032], [0.107, 0.127, 17.999], [1.715, 1.568, 19.296], [4.482, 7.45, 19.445], [7.202, 4.59, 19.441], [4.489, 1.525, 19.408], [7.142, 7.426, 19.47], [1.5, 4.457, 19.53], [4.568, 4.615, 19.649], [7.163, 1.559, 19.537], [1.616, 7.53, 19.606], [5.966, 3.118, 21.136], [0.152, 0.35, 20.955], [3.06, 6.058, 21.064], [0.043, 3.049, 21.064], [3.002, 0.199, 21.072], [5.872, 6.025, 21.211], [2.906, 2.928, 21.083], [5.746, 0.06, 21.232], [8.689, 5.878, 21.115], [4.283, 1.582, 22.719], [7.463, 7.482, 22.629], [1.529, 4.41, 22.605], [7.453, 1.573, 22.782], [1.524, 7.578, 22.622], [4.336, 4.561, 22.802], [7.299, 4.513, 22.745], [1.524, 1.576, 22.764], [4.232, 7.466, 22.803]]}, "structure_relaxed_in_r2scan": {"lattice_angstrom": [[8.716, 0.0, 0.0], [0.0, 8.716, 0.0], [-0.323, 1.729, 39.513]], "species": ["Ni", "Ni", "In", "Ni", "In", "In", "In", "In", "In", "Ni", "Ni", "Ni", "Ni", "Ni", "Ni", "Ni", "In", "Ni", "Al", "Al", "Ga", "In", "Ni", "In", "Al", "In", "Ni", "Ni", "Al", "Sb", "Sb", "Sb", "Sb", "Ga", "Ga", "Ga", "Ga", "Sb", "Sb", "Sb", "Sb", "Al", "Al", "Al", "Al", "Sb", "Sb", "Sb", "Sb", "Ga", "Ga", "Ga", "Ga", "Sb", "Sb", "Sb", "Sb", "Al", "Al", "Al", "Al", "Sb", "Sb", "Sb", "Sb", "Ga", "Ga", "Ga", "Ga", "Sb", "Sb", "Sb", "Sb", "Al", "Al", "Al", "Al", "Sb", "Sb", "Sb", "Sb", "Ga", "Ga", "Ga", "Ga", "Sb", "Sb", "Sb", "Sb", "Ni", "In", "In", "Al", "Al", "Ni", "Al", "In", "Al", "In", "Ni", "Ni", "Ni", "Ni", "Ni", "Ni", "Ni", "Ni", "Ni", "In", "In", "In", "In", "In", "In", "Ni", "Ni", "Ni", "Ni", "Ni", "Ni", "Ni", "Ni", "Ni", "Ni", "Ni", "Ni", "In", "In", "In", "Ni", "Ni", "Ni", "In", "In", "In", "Ni", "Ni", "Ni", "Ni", "Ni", "Ni", "Ni", "Ni", "Ni"], "cartesian_positions_angstrom": [[0.4, 4.188, -15.46], [6.205, 7.141, -15.444], [6.082, 1.269, -15.189], [3.236, 1.266, -15.119], [0.458, 1.424, -15.186], [2.961, 4.268, -15.103], [3.366, 7.254, -15.04], [6.324, 4.419, -15.19], [0.345, 6.814, -14.903], [7.607, 8.477, -13.783], [4.599, 2.889, -13.823], [5.115, 8.242, -13.508], [1.885, 2.581, -13.423], [1.763, 8.582, -13.369], [6.792, 6.188, -13.263], [2.236, 6.118, -12.981], [0.118, 4.497, -12.824], [6.188, 1.574, -12.523], [3.706, 1.149, -12.508], [4.559, 6.276, -12.31], [6.069, 4.026, -12.271], [0.037, 1.351, -12.086], [0.021, 7.032, -11.943], [3.066, 4.005, -11.688], [6.544, 8.15, -11.633], [2.278, 7.752, -10.833], [2.21, 1.752, -10.762], [6.521, 6.015, -10.778], [6.521, 2.269, -10.344], [8.53, 6.596, -9.391], [4.545, 6.525, -9.288], [4.129, 2.099, -9.187], [0.21, 2.175, -9.143], [-0.024, -0.034, -7.693], [0.025, 4.436, -7.729], [4.384, -0.07, -7.658], [4.327, 4.33, -7.706], [6.537, 8.716, -6.152], [6.537, 4.358, -6.152], [2.179, 0.0, -6.152], [2.179, 4.358, -6.152], [6.537, 6.537, -4.608], [6.537, 2.179, -4.608], [2.179, 6.537, -4.608], [2.179, 2.179, -4.608], [8.716, 6.537, -3.064], [0.0, 2.179, -3.064], [4.358, 6.537, -3.064], [4.358, 2.179, -3.064], [0.0, 0.0, -1.532], [0.0, 4.358, -1.532], [4.358, 0.0, -1.532], [4.358, 4.358, -1.532], [6.537, 8.716, 0.0], [6.537, 4.358, 0.0], [2.179, 0.0, 0.0], [2.179, 4.358, 0.0], [6.537, 6.537, 1.544], [6.537, 2.179, 1.544], [2.179, 6.537, 1.544], [2.179, 2.179, 1.544], [8.716, 6.537, 3.088], [0.0, 2.179, 3.088], [4.358, 6.537, 3.088], [4.358, 2.179, 3.088], [0.0, 0.0, 4.62], [0.0, 4.358, 4.62], [4.358, 0.0, 4.62], [4.358, 4.358, 4.62], [6.537, 8.716, 6.152], [6.537, 4.358, 6.152], [2.179, 0.0, 6.152], [2.179, 4.358, 6.152], [6.538, 6.524, 7.715], [6.52, 2.183, 7.671], [2.183, 6.536, 7.666], [2.191, 2.187, 7.744], [4.326, 6.477, 9.221], [0.038, 6.567, 9.243], [8.656, 2.153, 9.253], [4.411, 2.232, 9.278], [4.352, 8.684, 10.67], [0.023, 4.366, 10.749], [8.63, 8.709, 10.843], [4.346, 4.385, 10.918], [2.21, 0.168, 12.212], [2.07, 3.44, 12.363], [6.415, 8.365, 12.358], [6.719, 5.204, 12.425], [4.375, 4.535, 13.322], [2.256, 6.222, 13.444], [5.764, 2.38, 13.721], [8.538, 5.839, 14.756], [5.695, 6.313, 14.818], [6.093, 0.039, 14.823], [0.231, 3.131, 14.985], [3.47, 8.569, 14.888], [3.031, 3.401, 15.026], [8.695, 0.336, 15.28], [3.55, 5.757, 15.665], [5.24, 4.024, 15.762], [6.973, 2.21, 15.95], [1.51, 7.095, 16.033], [4.496, 1.765, 16.205], [1.79, 1.831, 16.379], [1.42, 4.627, 16.378], [7.472, 4.55, 16.435], [7.389, 7.15, 16.31], [6.098, 0.282, 17.58], [5.559, 5.869, 17.687], [2.96, -0.055, 17.755], [3.27, 3.383, 17.858], [8.67, 2.887, 18.011], [0.178, 6.137, 18.053], [5.916, 3.086, 17.968], [2.905, 6.023, 18.04], [0.105, 0.127, 18.002], [1.726, 1.571, 19.27], [4.495, 7.443, 19.432], [7.2, 4.623, 19.433], [4.491, 1.522, 19.377], [7.156, 7.445, 19.464], [1.52, 4.47, 19.521], [4.562, 4.633, 19.654], [7.156, 1.53, 19.546], [1.624, 7.528, 19.615], [5.959, 3.122, 21.128], [0.174, 0.362, 20.967], [3.065, 6.068, 21.085], [0.037, 3.054, 21.036], [3.004, 0.199, 21.084], [5.874, 6.018, 21.24], [2.904, 2.922, 21.074], [5.732, 0.065, 21.227], [8.691, 5.876, 21.135], [4.287, 1.604, 22.727], [7.454, 7.504, 22.639], [1.553, 4.406, 22.622], [7.443, 1.571, 22.782], [1.523, 7.57, 22.632], [4.327, 4.549, 22.835], [7.298, 4.486, 22.747], [1.535, 1.584, 22.788], [4.276, 7.44, 22.827]]}}, {"contact_face": "(10-11)", "contact_strains_percent": [2.7, 2.2], "area_angstrom2": 114.0, "formula": "Al30Ga24In40Ni75Sb48", "electron_barrier_eV": 0.36, "hole_barrier_eV": 0.48, "interface_energy_J_per_m2": 0.34, "depth_of_the_deepest_atom_whose_bonding_differs_from_the_bulks_angstrom": 4.5, "k_mesh": [4, 2, 1], "largest_force_eV_per_angstrom": 0.067, "relaxation_settled": true, "thickest_mixed_layer_angstrom": 3.9, "contact_atoms": 115, "contact_atoms_over_3.6_angstrom_from_the_semiconductors": 67, "structure_from_the_learned_potential": {"lattice_angstrom": [[8.716, 0.0, 0.0], [0.0, 13.075, 0.0], [2.158, 4.318, 39.811]], "species": ["In", "In", "Ni", "In", "In", "Ni", "Ni", "Ni", "In", "In", "In", "In", "Ni", "Ni", "Ni", "Ni", "Ni", "Ni", "Ni", "Ni", "Ni", "In", "Ni", "In", "In", "In", "Ni", "Ni", "Ni", "In", "In", "Ni", "Ni", "In", "Al", "Al", "Al", "Al", "Al", "Al", "Ni", "Sb", "Sb", "Sb", "Sb", "Sb", "Sb", "Ga", "Ga", "Ga", "Ga", "Ga", "Ga", "Sb", "Sb", "Sb", "Sb", "Sb", "Sb", "Al", "Al", "Al", "Al", "Al", "Al", "Sb", "Sb", "Sb", "Sb", "Sb", "Sb", "Ga", "Ga", "Ga", "Ga", "Ga", "Ga", "Sb", "Sb", "Sb", "Sb", "Sb", "Sb", "Al", "Al", "Al", "Al", "Al", "Al", "Sb", "Sb", "Sb", "Sb", "Sb", "Sb", "Ga", "Ga", "Ga", "Ga", "Ga", "Ga", "Sb", "Sb", "Sb", "Sb", "Sb", "Sb", "Al", "Al", "Al", "Al", "Al", "Al", "Sb", "Sb", "Sb", "Sb", "Sb", "Sb", "Ga", "Ga", "Ga", "Ga", "Ga", "Ga", "Sb", "Sb", "Sb", "Sb", "Sb", "Sb", "Ni", "In", "Al", "Al", "Al", "Al", "Ni", "Ni", "Ni", "In", "Ni", "In", "Al", "Ni", "Ni", "Ni", "In", "In", "In", "In", "Ni", "Ni", "Ni", "Ni", "Ni", "In", "Ni", "Al", "In", "Ni", "Ni", "Ni", "Ni", "Ni", "Ni", "Ni", "Ni", "Ni", "In", "In", "In", "In", "Ni", "Ni", "Ni", "Ni", "In", "In", "In", "In", "Ni", "Ni", "Ni", "Ni", "Ni", "Ni", "Ni", "Ni", "Ni", "Ni", "Ni", "Ni", "In", "In", "In", "In", "Ni", "Ni", "Ni", "Ni", "In", "In", "In", "In", "Ni", "Ni", "Ni", "Ni", "Ni", "Ni", "Ni", "Ni", "Ni", "Ni", "Ni", "Ni"], "cartesian_positions_angstrom": [[6.301, 0.071, -15.051], [1.845, -0.013, -15.004], [8.746, 2.094, -15.023], [4.131, 6.496, -14.891], [8.456, 6.849, -14.908], [2.222, 8.555, -14.908], [4.387, 2.061, -14.946], [6.502, 8.727, -14.915], [6.413, 4.288, -14.852], [2.365, 3.936, -14.872], [4.55, 10.618, -14.796], [0.044, 10.518, -14.572], [0.075, 4.417, -13.972], [4.059, -0.137, -13.681], [1.993, 6.421, -13.515], [8.396, 13.002, -13.47], [2.391, 10.642, -13.443], [6.519, 2.072, -13.451], [6.26, 6.593, -13.287], [6.581, 11.074, -13.245], [2.52, 1.85, -13.174], [4.178, 8.524, -12.698], [1.309, 8.581, -12.655], [4.44, 3.466, -12.577], [7.386, 8.679, -12.411], [0.111, 2.377, -12.465], [6.798, 4.265, -12.3], [2.062, 4.29, -12.275], [3.99, 6.031, -11.987], [-0.023, 5.872, -11.967], [2.007, 12.757, -11.94], [0.119, 10.864, -11.898], [4.314, 11.092, -11.854], [5.93, 0.173, -11.915], [2.119, 7.095, -10.943], [2.248, 10.069, -11.019], [6.111, 5.946, -10.88], [6.555, 10.802, -10.841], [2.378, 2.425, -10.779], [6.572, 2.642, -10.668], [0.415, 8.718, -10.282], [0.023, 11.098, -9.309], [4.31, 10.796, -9.274], [4.09, 6.427, -9.232], [0.116, 2.241, -9.224], [8.305, 6.557, -9.171], [4.436, 2.117, -9.138], [0.014, 0.117, -7.659], [8.738, 4.388, -7.671], [8.722, 8.842, -7.737], [4.356, -0.102, -7.7], [4.333, 4.295, -7.656], [4.366, 8.638, -7.721], [6.537, 13.075, -6.152], [6.537, 4.358, -6.152], [6.537, 8.716, -6.152], [2.179, 0.0, -6.152], [2.179, 4.358, -6.152], [2.179, 8.716, -6.152], [6.537, 10.896, -4.608], [6.537, 2.179, -4.608], [6.537, 6.537, -4.608], [2.179, 10.896, -4.608], [2.179, 2.179, -4.608], [2.179, 6.537, -4.608], [0.0, 10.896, -3.064], [8.716, 2.179, -3.064], [8.716, 6.537, -3.064], [4.358, 10.896, -3.064], [4.358, 2.179, -3.064], [4.358, 6.537, -3.064], [0.0, 0.0, -1.532], [8.716, 4.358, -1.532], [8.716, 8.716, -1.532], [4.358, 0.0, -1.532], [4.358, 4.358, -1.532], [4.358, 8.716, -1.532], [6.537, 13.075, 0.0], [6.537, 4.358, 0.0], [6.537, 8.716, 0.0], [2.179, 0.0, 0.0], [2.179, 4.358, 0.0], [2.179, 8.716, 0.0], [6.537, 10.896, 1.544], [6.537, 2.179, 1.544], [6.537, 6.537, 1.544], [2.179, 10.896, 1.544], [2.179, 2.179, 1.544], [2.179, 6.537, 1.544], [0.0, 10.896, 3.088], [8.716, 2.179, 3.088], [8.716, 6.537, 3.088], [4.358, 10.896, 3.088], [4.358, 2.179, 3.088], [4.358, 6.537, 3.088], [0.0, 0.0, 4.62], [8.716, 4.358, 4.62], [8.716, 8.716, 4.62], [4.358, 0.0, 4.62], [4.358, 4.358, 4.62], [4.358, 8.716, 4.62], [6.537, 13.075, 6.152], [6.537, 4.358, 6.152], [6.537, 8.716, 6.152], [2.179, 0.0, 6.152], [2.179, 4.358, 6.152], [2.179, 8.716, 6.152], [6.545, 10.89, 7.639], [6.516, 2.168, 7.711], [6.539, 6.55, 7.704], [2.134, 10.884, 7.656], [2.178, 2.176, 7.717], [2.201, 6.557, 7.698], [4.35, 10.867, 9.097], [8.682, 10.81, 9.2], [0.02, 6.571, 9.237], [8.698, 2.168, 9.27], [4.351, 2.189, 9.308], [4.369, 6.586, 9.3], [4.285, 12.971, 10.698], [0.014, 12.988, 10.731], [8.692, 4.399, 10.756], [4.426, 8.82, 10.807], [4.403, 4.413, 10.841], [8.678, 8.698, 10.863], [6.46, 12.544, 12.222], [2.139, 12.462, 12.292], [2.171, 4.301, 12.306], [2.24, 9.416, 12.328], [6.587, 4.523, 12.354], [6.509, 9.436, 12.504], [0.045, 8.48, 13.277], [7.571, 2.029, 13.418], [2.064, 2.047, 13.849], [7.225, 6.657, 13.944], [1.55, 6.372, 13.944], [4.747, 0.354, 14.117], [2.155, 8.57, 14.638], [2.497, 12.974, 14.67], [6.774, 8.85, 14.912], [4.419, 7.44, 14.988], [2.128, 4.1, 15.012], [3.681, 10.588, 15.137], [0.32, 10.108, 15.33], [3.965, 2.127, 15.36], [0.301, 2.2, 15.413], [0.122, 7.431, 15.523], [8.497, 4.702, 16.083], [6.462, 11.265, 15.994], [4.502, 4.518, 16.048], [6.53, 1.821, 16.281], [2.213, 6.277, 16.259], [6.532, 6.563, 16.291], [8.576, 12.942, 16.362], [4.389, 12.854, 16.388], [1.84, 11.536, 16.676], [2.146, 1.206, 16.907], [5.278, 8.847, 17.01], [7.602, 8.65, 17.198], [2.177, 8.732, 17.256], [2.053, 4.027, 17.498], [4.315, 6.621, 17.601], [8.464, 10.856, 17.734], [6.441, 4.145, 17.793], [8.681, 2.382, 17.783], [4.493, 2.148, 17.802], [0.079, 6.686, 17.842], [3.972, 10.71, 17.81], [6.504, 12.936, 17.954], [8.798, 0.176, 19.052], [4.156, -0.051, 19.033], [2.259, 6.464, 19.096], [6.452, 6.642, 18.98], [2.22, 2.172, 19.284], [6.619, 2.072, 19.183], [4.238, 8.569, 19.162], [8.792, 8.784, 19.237], [6.201, 10.5, 19.113], [1.844, 10.812, 19.341], [8.574, 4.359, 19.299], [4.124, 4.173, 19.214], [8.894, 2.202, 20.672], [4.52, 1.985, 20.54], [2.272, 8.607, 20.648], [6.714, 8.556, 20.684], [2.213, 13.028, 20.728], [6.515, 12.913, 20.522], [4.438, 6.362, 20.643], [8.796, 6.659, 20.551], [8.265, 10.983, 20.482], [4.053, 10.797, 20.544], [1.96, 4.328, 20.698], [6.275, 4.238, 20.546], [2.4, 2.211, 22.004], [6.64, 2.142, 21.943], [4.46, 8.702, 21.9], [8.842, 8.934, 21.956], [4.214, 4.193, 22.007], [8.539, 4.297, 22.035], [6.337, 10.773, 22.005], [2.042, 10.865, 22.096], [8.764, 12.911, 22.116], [4.444, 12.757, 22.141], [2.245, 6.412, 22.135], [6.707, 6.274, 22.074], [1.87, 4.255, 23.411], [6.196, 4.17, 23.471], [4.047, 10.623, 23.609], [8.379, 10.873, 23.573], [4.488, 1.967, 23.58], [8.892, 2.118, 23.459], [6.602, 8.624, 23.328], [2.259, 8.722, 23.434], [2.277, 0.031, 23.374], [6.602, -0.163, 23.416], [4.521, 6.305, 23.314], [8.809, 6.573, 23.461]]}, "structure_relaxed_in_r2scan": {"lattice_angstrom": [[8.716, 0.0, 0.0], [0.0, 13.075, 0.0], [2.168, 4.307, 39.799]], "species": ["In", "In", "Ni", "In", "In", "Ni", "Ni", "Ni", "In", "In", "In", "In", "Ni", "Ni", "Ni", "Ni", "Ni", "Ni", "Ni", "Ni", "Ni", "In", "Ni", "In", "In", "In", "Ni", "Ni", "Ni", "In", "In", "Ni", "Ni", "In", "Al", "Al", "Al", "Al", "Al", "Al", "Ni", "Sb", "Sb", "Sb", "Sb", "Sb", "Sb", "Ga", "Ga", "Ga", "Ga", "Ga", "Ga", "Sb", "Sb", "Sb", "Sb", "Sb", "Sb", "Al", "Al", "Al", "Al", "Al", "Al", "Sb", "Sb", "Sb", "Sb", "Sb", "Sb", "Ga", "Ga", "Ga", "Ga", "Ga", "Ga", "Sb", "Sb", "Sb", "Sb", "Sb", "Sb", "Al", "Al", "Al", "Al", "Al", "Al", "Sb", "Sb", "Sb", "Sb", "Sb", "Sb", "Ga", "Ga", "Ga", "Ga", "Ga", "Ga", "Sb", "Sb", "Sb", "Sb", "Sb", "Sb", "Al", "Al", "Al", "Al", "Al", "Al", "Sb", "Sb", "Sb", "Sb", "Sb", "Sb", "Ga", "Ga", "Ga", "Ga", "Ga", "Ga", "Sb", "Sb", "Sb", "Sb", "Sb", "Sb", "Ni", "In", "Al", "Al", "Al", "Al", "Ni", "Ni", "Ni", "In", "Ni", "In", "Al", "Ni", "Ni", "Ni", "In", "In", "In", "In", "Ni", "Ni", "Ni", "Ni", "Ni", "In", "Ni", "Al", "In", "Ni", "Ni", "Ni", "Ni", "Ni", "Ni", "Ni", "Ni", "Ni", "In", "In", "In", "In", "Ni", "Ni", "Ni", "Ni", "In", "In", "In", "In", "Ni", "Ni", "Ni", "Ni", "Ni", "Ni", "Ni", "Ni", "Ni", "Ni", "Ni", "Ni", "In", "In", "In", "In", "Ni", "Ni", "Ni", "Ni", "In", "In", "In", "In", "Ni", "Ni", "Ni", "Ni", "Ni", "Ni", "Ni", "Ni", "Ni", "Ni", "Ni", "Ni"], "cartesian_positions_angstrom": [[6.308, 0.07, -15.071], [1.868, -0.043, -14.993], [8.794, 2.115, -15.044], [4.114, 6.493, -14.896], [8.448, 6.88, -14.871], [2.213, 8.568, -14.918], [4.381, 2.084, -14.947], [6.469, 8.754, -14.905], [6.415, 4.307, -14.852], [2.345, 3.956, -14.876], [4.507, 10.65, -14.828], [0.031, 10.528, -14.574], [0.074, 4.463, -13.973], [4.101, -0.104, -13.655], [1.99, 6.419, -13.509], [8.396, 13.014, -13.503], [2.376, 10.661, -13.445], [6.501, 2.067, -13.486], [6.231, 6.579, -13.292], [6.535, 11.028, -13.282], [2.53, 1.856, -13.206], [4.18, 8.54, -12.742], [1.281, 8.594, -12.668], [4.446, 3.513, -12.609], [7.369, 8.671, -12.401], [0.108, 2.389, -12.502], [6.845, 4.235, -12.308], [2.059, 4.29, -12.27], [3.95, 6.064, -11.966], [-0.009, 5.873, -11.928], [2.031, 12.768, -11.916], [0.102, 10.912, -11.92], [4.317, 11.098, -11.831], [6.036, 0.143, -11.932], [2.119, 7.18, -10.928], [2.217, 10.056, -11.009], [6.088, 5.879, -10.896], [6.549, 10.774, -10.824], [2.371, 2.414, -10.809], [6.572, 2.631, -10.678], [0.354, 8.715, -10.261], [0.028, 11.131, -9.338], [4.286, 10.787, -9.274], [4.062, 6.423, -9.24], [0.115, 2.219, -9.218], [8.219, 6.548, -9.167], [4.429, 2.117, -9.146], [0.013, 0.111, -7.636], [8.74, 4.383, -7.675], [8.734, 8.861, -7.756], [4.357, -0.103, -7.699], [4.334, 4.295, -7.656], [4.369, 8.622, -7.721], [6.537, 13.075, -6.152], [6.537, 4.358, -6.152], [6.537, 8.716, -6.152], [2.179, 0.0, -6.152], [2.179, 4.358, -6.152], [2.179, 8.716, -6.152], [6.537, 10.896, -4.608], [6.537, 2.179, -4.608], [6.537, 6.537, -4.608], [2.179, 10.896, -4.608], [2.179, 2.179, -4.608], [2.179, 6.537, -4.608], [0.0, 10.896, -3.064], [8.716, 2.179, -3.064], [8.716, 6.537, -3.064], [4.358, 10.896, -3.064], [4.358, 2.179, -3.064], [4.358, 6.537, -3.064], [0.0, 0.0, -1.532], [8.716, 4.358, -1.532], [8.716, 8.716, -1.532], [4.358, 0.0, -1.532], [4.358, 4.358, -1.532], [4.358, 8.716, -1.532], [6.537, 13.075, 0.0], [6.537, 4.358, 0.0], [6.537, 8.716, 0.0], [2.179, 0.0, 0.0], [2.179, 4.358, 0.0], [2.179, 8.716, 0.0], [6.537, 10.896, 1.544], [6.537, 2.179, 1.544], [6.537, 6.537, 1.544], [2.179, 10.896, 1.544], [2.179, 2.179, 1.544], [2.179, 6.537, 1.544], [0.0, 10.896, 3.088], [8.716, 2.179, 3.088], [8.716, 6.537, 3.088], [4.358, 10.896, 3.088], [4.358, 2.179, 3.088], [4.358, 6.537, 3.088], [0.0, 0.0, 4.62], [8.716, 4.358, 4.62], [8.716, 8.716, 4.62], [4.358, 0.0, 4.62], [4.358, 4.358, 4.62], [4.358, 8.716, 4.62], [6.537, 13.075, 6.152], [6.537, 4.358, 6.152], [6.537, 8.716, 6.152], [2.179, 0.0, 6.152], [2.179, 4.358, 6.152], [2.179, 8.716, 6.152], [6.548, 10.888, 7.657], [6.522, 2.169, 7.723], [6.54, 6.545, 7.718], [2.158, 10.882, 7.669], [2.181, 2.177, 7.728], [2.206, 6.553, 7.706], [4.362, 10.851, 9.136], [8.702, 10.802, 9.21], [0.028, 6.555, 9.239], [8.705, 2.158, 9.283], [4.354, 2.188, 9.306], [4.366, 6.57, 9.302], [4.304, 12.982, 10.701], [0.039, 12.976, 10.737], [8.707, 4.386, 10.769], [4.438, 8.782, 10.83], [4.409, 4.397, 10.847], [8.68, 8.674, 10.864], [6.491, 12.572, 12.222], [2.174, 12.45, 12.296], [2.188, 4.274, 12.331], [2.236, 9.402, 12.323], [6.593, 4.547, 12.353], [6.539, 9.4, 12.478], [0.067, 8.395, 13.277], [7.46, 2.068, 13.481], [2.018, 2.03, 13.887], [7.194, 6.654, 13.957], [1.553, 6.349, 13.968], [4.843, 0.341, 14.177], [2.158, 8.565, 14.643], [2.584, 12.971, 14.668], [6.764, 8.86, 14.913], [4.43, 7.424, 14.981], [2.117, 4.108, 15.012], [3.71, 10.584, 15.153], [0.307, 10.069, 15.334], [3.991, 2.137, 15.344], [0.254, 2.249, 15.429], [0.119, 7.438, 15.533], [8.501, 4.734, 16.11], [6.46, 11.28, 15.976], [4.47, 4.524, 16.095], [6.513, 1.853, 16.322], [2.222, 6.286, 16.28], [6.53, 6.562, 16.303], [8.568, 12.981, 16.37], [4.388, 12.855, 16.427], [1.81, 11.536, 16.617], [2.143, 1.236, 16.874], [5.253, 8.876, 17.012], [7.577, 8.653, 17.197], [2.165, 8.743, 17.273], [2.046, 4.036, 17.517], [4.33, 6.655, 17.618], [8.45, 10.876, 17.717], [6.443, 4.161, 17.785], [8.688, 2.383, 17.804], [4.467, 2.159, 17.827], [0.104, 6.734, 17.86], [3.929, 10.713, 17.828], [6.515, 12.948, 17.956], [8.789, 0.183, 19.063], [4.158, -0.047, 19.036], [2.279, 6.465, 19.1], [6.469, 6.632, 18.983], [2.223, 2.165, 19.28], [6.606, 2.088, 19.202], [4.267, 8.571, 19.181], [8.78, 8.807, 19.236], [6.192, 10.543, 19.094], [1.815, 10.847, 19.318], [8.565, 4.388, 19.29], [4.147, 4.199, 19.214], [8.868, 2.223, 20.651], [4.499, 1.996, 20.555], [2.263, 8.646, 20.629], [6.69, 8.58, 20.651], [2.204, 13.036, 20.716], [6.511, 12.927, 20.545], [4.47, 6.362, 20.651], [8.814, 6.673, 20.548], [8.254, 10.996, 20.492], [4.022, 10.778, 20.518], [1.96, 4.323, 20.687], [6.276, 4.243, 20.598], [2.364, 2.206, 22.004], [6.637, 2.123, 21.952], [4.455, 8.703, 21.901], [8.82, 8.937, 21.948], [4.198, 4.192, 22.005], [8.536, 4.31, 22.026], [6.339, 10.778, 22.016], [2.022, 10.872, 22.086], [8.756, 12.923, 22.113], [4.422, 12.74, 22.118], [2.263, 6.434, 22.103], [6.724, 6.318, 22.078], [1.901, 4.282, 23.39], [6.214, 4.192, 23.439], [4.032, 10.624, 23.61], [8.392, 10.885, 23.586], [4.462, 1.945, 23.549], [8.889, 2.113, 23.472], [6.594, 8.632, 23.33], [2.24, 8.721, 23.413], [2.268, 0.022, 23.366], [6.576, -0.18, 23.403], [4.518, 6.286, 23.324], [8.845, 6.579, 23.454]]}}], "notes_on_the_results": {"notes": ["in all of its cells the two crystals have mixed, so the interface isn't abrupt: the barrier there is that of the mixed layer found, and not of the contact's own crystal and face, and the interface energy includes the heat of that reaction, as far as this thin cell and short search let it go", "the search could add or remove atoms at the chemical potentials given, as if from a reservoir, and the interface energy includes what that gained; had the two crystals been their only source, with pure elements left over or the alloy's proportions shifted, the same cells would give 0.37 J/m², or less if those elements reacted in turn", "along (001) this ordered alloy is a stack of pure planes, and the search tried only three of each face's four endings, so which parent compound's layer meets the contact, and a surplus of up to a plane, may come from that limit or from only a slight preference"]}, "run_times": ["structure search with the learned potential PET-MAD, 2 runs (144 to 217 atoms): 853 to 1,032 s each on 16 vCPUs (AMD EPYC).", "r²SCAN relaxation in our DFT code (144 atoms): 159 s on 16 vCPUs (AMD EPYC).", "r²SCAN single point in our DFT code (144 atoms): 308 s on 60 vCPUs (AMD EPYC).", "r²SCAN relaxation in our DFT code (217 atoms): 397 s on 60 vCPUs (Intel Xeon).", "r²SCAN single point in our DFT code (217 atoms): 350 s on 60 vCPUs (Intel Xeon)."]}